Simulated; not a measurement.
{"formula": "CaMg2Si2", "space_group": "I4/mmm", "property": "orbital make-up of the electronic states", "method": {"name": "r²SCAN, with Löwdin's projections of the states", "program": "our DFT code", "known_error": "In our tests on 61 crystals, our DFT code and VASP agreed within 0.05 eV on a centre and 1 point on a share nine times in ten, but another choice of orbitals often changes a share by 10 to 60% of itself, and typically moves a centre by 0.1 eV, or by 0.3 for an early metal's d and 0.7 for a metal's p."}, "notes": ["Our DFT code projects the states on free atoms' orbitals, made orthogonal by Löwdin's method, and our own script averages over energy, so counts and shares are approximate.", "A shell's centre is the mean energy of the middle 80% of its filled states, over all its element's atoms, and its marks are the means around their 10% and 90% points. Its count includes its share of the bonds, so a formally empty shell has one too.", "Energies are from the Fermi level, and states are counted down to −17 eV. A shell may have gaps between its marks, so its centre is a mean and needn't be a level. Weight in a distant band can pull a mark far out, and the centre too.", "Densities of states are of both spins, and are converged to about 5%, except beside narrow peaks and in dips. Those at the Fermi level are averaged over about 0.1 eV, so beside a steep edge they take in its tail.", "The rest of the states lies in shells that aren't named, such as most elements' outer s, or in no orbital, as between the atoms. Most metals' empty p shells aren't projected on, so their neighbours' counts and shares take in part of that weight.", "The empty d shell of Ca is projected on for the shares, and not for the counts.", "The d shell of Ca is wide enough to take in part of the neighbours' states, so its weight at the Fermi level can be too high."], "structure": {"cell": {"a": 4.376, "c": 11.155}, "sites": [["Ca", "2a", 0, 0, 0], ["Mg", "4d", 0, 0.5, 0.25], ["Si", "4e", 0, 0, 0.393]], "relaxed_in": "r²SCAN", "starting_structure": "a calculated one from the Open Quantum Materials Database"}, "values": {"filled_shells": {"Si 3p": {"electrons_per_atom": 4.1, "centre_eV": -2.9, "lower_mark_eV": -5.6, "upper_mark_eV": -1.0}}, "states_at_the_fermi_level_per_eV_per_atom": 0.28, "mean_states_per_eV_per_atom_in_ranges_from_the_fermi_level": {"−1.5 to 0 eV": 0.24, "−0.3 to 0 eV": 0.24, "0 to 0.3 eV": 0.39, "0 to 1.5 eV": 0.36}, "shares_at_the_fermi_level_percent": {"Si 3p": 45, "Ca 3d": 19, "the rest": 36}, "states_at_the_fermi_level_per_eV_per_atom_of_its_element": {"Ca 3d": 0.27, "Si 3p": 0.32}}, "ground_state": {"method": "r²SCAN", "program": "our DFT code", "energy_above_hull_meV_per_atom": 29, "magnetic_order": "none"}, "notes_on_the_results": {"notes": ["Within 1.5 eV of the Fermi level the density of states, per eV and atom and averaged over about 0.1 eV, is highest (0.49) at +0.30 eV. Within 1.5 eV of the Fermi level it is lowest (0.21) at −0.65 eV."]}, "run_times": {"this_property": ["Our DFT code, r²SCAN single point with density of states, 2 runs (5 atoms, 9×9×9 k-mesh, 16×16×16 k-mesh for the density of states): 20 to 21 s each on 4 vCPUs (AMD EPYC).", "Of these, the runs added for the analysis of the shells (methods run: r²SCAN) used 84 vCPU-seconds.", "Of these, the runs added for the analysis of the Fermi level (methods run: r²SCAN) used 80 vCPU-seconds.", "A calculation may also rest on runs that weren't added for it."]}}